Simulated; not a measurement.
{"formula": "BaAgScSe3", "space_group": "P2_1/m", "property": "point defect", "of": {"defect": "K on Ba's site"}, "method": {"name": "r²SCAN+rVV10 supercell at one k-point, searched from several starting structures in PBEsol, corrected for its size, and set against HSE06's band edges", "program": "VASP 6.6.1, with our DFT code for the band edges and the permittivity, and pydefect 0.10.1 for the correction", "known_error": "Twenty-four acceptors' levels were 0.26 eV from measured ones on average, and mostly too deep; formation energies were 0.5 eV off for Schottky and Frenkel pairs, nearly all in halides, and a like calculation of neutral oxygen vacancies was 0.8 eV off."}, "notes": ["Charges from +1 to −1 were calculated, in a supercell of 48 atoms whose images lie 10.5 Å apart. There, at one mean-value k-point, away from Γ, VASP relaxed eight defect structures with PBEsol, and then, with r²SCAN+rVV10, the best at each charge that the defect held. A relaxation stops, often at its first step in the second functional, once it is predicted to gain under 4 meV more in the first or 8 meV in the second, and that gain is counted. One that runs out of steps may have up to 50 meV left. The size correction (after Kumagai and Oba) uses a static permittivity of 13.0 to 18.9 by axis.", "Only the nearest neighbours are listed, so longer bonds may be left out.", "The remaining notes are on the crystal's structure and ground state.", "r²SCAN+rVV10 puts Cu's and Ag's filled d levels too high, so such a compound's gap is typically 0.6 to 1.1 eV too narrow, and can close."], "caution": "Some of these results are doubtful; see the notes after them.", "structure": {"cell": {"a": 8.223, "b": 4.133, "c": 9.457, "beta": 107.6}, "sites": [["Ag", "2e", 0.0871, 0.25, 0.0933], ["Ba", "2e", 0.2249, 0.25, 0.7607], ["Sc", "2e", 0.6813, 0.25, 0.6533], ["Se", "2e", 0.1038, 0.25, 0.3732], ["Se", "2e", 0.544, 0.25, 0.3568], ["Se", "2e", 0.7278, 0.25, 0.9533]], "relaxed_in": "r²SCAN+rVV10", "starting_structure": "a calculated one from the Alexandria database"}, "values": {"host_band_gap_eV": 1.41, "stable_charges": [0, -1], "transition_levels": [{"charges": "0/-1", "above_valence_band_eV": 0.03, "below_conduction_band_eV": 1.39, "kind": "shallow acceptor"}], "formation_energy_with_fermi_level_at_valence_band_top_eV": {"0": 0.43, "-1": 0.46}, "formation_energy_with_fermi_level_in_mid_gap_eV": -0.25, "growth_for_these_energies": {"favours_the_defect": "most", "chemical_potentials_from_elements_at_0_K_eV": {"K": -2.47, "Ba": -4.81}, "in_equilibrium_with": ["solid BaSc₂Se₄ (structure by analogy)", "solid Ag₂Se from the Materials Project", "solid BaSe₃ from the Materials Project", "solid KScSe₂ (structure by analogy)"]}}, "ground_state": {"method": "r²SCAN+rVV10", "program": "our DFT code", "energy_above_hull_meV_per_atom": 0, "magnetic_order": "none"}, "notes_on_the_results": {"notes": ["Aligned by the mean electrostatic potential, HSE06's valence-band top lies 0.29 eV below r²SCAN+rVV10's, and its conduction-band bottom 0.25 eV above r²SCAN+rVV10's, whose gap is 0.87 eV with the supercell's settings. Unless it is said below, a deep level stays put while those edges move, so its depth changes by that edge's shift.", "The level (0/−1) is shallow: no deeper state of its hole was found by a search that began in PBEsol, and a hydrogen-like model with a calculated band mass of 0.52 free-electron masses binds it by roughly 0.027 eV.", "At a charge of −1, it has 7 Se at 3.24 to 3.53 Å and 3 Ag at 3.66 to 3.86 Å, where Ba had 7 Se at 3.22 to 3.49 Å and 3 Ag at 3.65 to 3.86 Å.", "With the Fermi level less than 0.96 eV below the conduction-band bottom its energy is below zero, so it would form until it had pushed the Fermi level back.", "Another form of this crystal is 4 meV per atom lower, so this one may be unstable to a distortion that this supercell can't hold."]}, "run_times": {"this_property": ["Our DFT code, r²SCAN single point, 2 runs (12 atoms): 12 s (36 k-points) and 22 s (120 k-points) on 4 vCPUs (AMD EPYC).", "Our DFT code, r²SCAN single point with band energies (12 atoms, 80 k-points, bands at 141 k-points): 20 s on 16 vCPUs (AMD EPYC).", "Our DFT code, r²SCAN single point with band energies (12 atoms, 80 k-points, bands at 21 k-points): 25 s on 4 vCPUs (AMD EPYC).", "Our DFT code, HSE06 single point with band energies (12 atoms, 48 k-points, bands at 1 k-point): 3.1 min on 16 vCPUs (AMD EPYC).", "Our DFT code, r²SCAN single point with band energies (12 atoms, 70 k-points, bands at 4 k-points): 17 s on 4 vCPUs (AMD EPYC).", "Our DFT code, r²SCAN DFPT Γ-point phonons, permittivity and Born charges with their ground state (12 atoms, 80 k-points, further k-points of its own for the field's response): 2.4 min on 16 vCPUs (AMD EPYC).", "pydefect, finite-size charge corrections, 8 runs: 2 to 3 s each on 4 vCPUs (AMD EPYC), summing to 17 s.", "Its runs, timed or not, include those on the perfect crystal, and any on an element, but not those behind its hull of competing phases."]}}